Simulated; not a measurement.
{"formula": "Ag2MgGeS4", "space_group": "Pmn2_1", "property": "shifts of the vibrations at Γ with pressure", "method": {"name": "harmonic modes at Γ, from force constants by perturbation theory in r²SCAN, in cells with 2% less and more volume, with the shape and atoms relaxed", "program": "The DFT code, with our own scripts for the modes and their slopes", "known_error": "In our tests on 14 insulators without moments, half of 62 measured slopes, all under 10 cm⁻¹ per GPa, were met within 0.4, and nine in ten within 1.1."}, "notes": ["A Grüneisen parameter is −d ln ν/d ln V, and a slope is that times the frequency over the bulk modulus, both at zero pressure and 0 K.", "Under 50 cm⁻¹ neither a Grüneisen parameter nor a slope counts as a value, since a small error in the forces can change them much.", "In our tests, two codes' Grüneisen parameters differed by up to 0.15 for lines above 170 cm⁻¹, and mostly by up to 0.4 for those from 90 to 150, and none under 90 was compared. For a line near 90 cm⁻¹ that pressure softens fast, they were −5.9 and −4.4.", "Polar modes are taken at their transverse frequencies.", "The remaining notes are on the crystal's structure and ground state.", "r²SCAN puts Cu's and Ag's filled d levels too high, so such a compound's gap is typically 0.6 to 1.1 eV too narrow, and can close."], "values": {"highest_mode_slope_cm-1_per_GPa": 7.2, "highest_mode_gruneisen_parameter": 1.07, "least_gruneisen_parameter_of_modes_from_50_cm-1": -1.1, "modes": [{"frequency_cm-1": 32, "symmetry": "A2", "allowed_in": "Raman", "gruneisen_parameter": null, "slope_cm-1_per_GPa": null, "kinetic_energy_and_motion": "Ag 88%"}, {"frequency_cm-1": 41, "symmetry": "A1", "allowed_in": "Raman and infrared", "gruneisen_parameter": null, "slope_cm-1_per_GPa": null, "kinetic_energy_and_motion": "Ag 77%"}, {"frequency_cm-1": 48, "symmetry": "A2", "allowed_in": "Raman", "gruneisen_parameter": null, "slope_cm-1_per_GPa": null, "kinetic_energy_and_motion": "Ag 92%"}, {"frequency_cm-1": 50, "symmetry": "B1", "allowed_in": "Raman and infrared", "gruneisen_parameter": null, "slope_cm-1_per_GPa": null, "kinetic_energy_and_motion": "Ag 52%, S 22%, Ge 15%"}, {"frequency_cm-1": 51, "symmetry": "B2", "allowed_in": "Raman and infrared", "gruneisen_parameter": -1.1, "slope_cm-1_per_GPa": -1.0, "kinetic_energy_and_motion": "Ag 86%"}, {"frequency_cm-1": 52, "symmetry": "A1", "allowed_in": "Raman and infrared", "gruneisen_parameter": 0.0, "slope_cm-1_per_GPa": 0.0, "kinetic_energy_and_motion": "Ag 89%"}, {"frequency_cm-1": 55, "symmetry": "B1", "allowed_in": "Raman and infrared", "gruneisen_parameter": 0.3, "slope_cm-1_per_GPa": 0.3, "kinetic_energy_and_motion": "Ag 83%"}, {"frequency_cm-1": 62, "symmetry": "A2", "allowed_in": "Raman", "gruneisen_parameter": -0.9, "slope_cm-1_per_GPa": -0.9, "kinetic_energy_and_motion": "Ag 49%, S 26%"}, {"frequency_cm-1": 62, "symmetry": "B2", "allowed_in": "Raman and infrared", "gruneisen_parameter": 0.8, "slope_cm-1_per_GPa": 0.8, "kinetic_energy_and_motion": "Ag 78%"}, {"frequency_cm-1": 69, "symmetry": "B1", "allowed_in": "Raman and infrared", "gruneisen_parameter": 1.5, "slope_cm-1_per_GPa": 1.8, "kinetic_energy_and_motion": "Ag 88%"}, {"frequency_cm-1": 73, "symmetry": "A2", "allowed_in": "Raman", "gruneisen_parameter": 0.0, "slope_cm-1_per_GPa": 0.0, "kinetic_energy_and_motion": "Ag 42%, Ge 28%, S 22%"}, {"frequency_cm-1": 98, "symmetry": "A1", "allowed_in": "Raman and infrared", "gruneisen_parameter": 1.1, "slope_cm-1_per_GPa": 1.9, "kinetic_energy_and_motion": "Ag 35%, Ge 26%, S 24%"}, {"frequency_cm-1": 110, "symmetry": "B2", "allowed_in": "Raman and infrared", "gruneisen_parameter": 1.7, "slope_cm-1_per_GPa": 3.2, "kinetic_energy_and_motion": "Ag 42%, S 29%, Ge 18%"}, {"frequency_cm-1": 112, "symmetry": "B2", "allowed_in": "Raman and infrared", "gruneisen_parameter": 0.5, "slope_cm-1_per_GPa": 0.9, "kinetic_energy_and_motion": "Ge 34%, S 31%, Ag 19%"}, {"frequency_cm-1": 114, "symmetry": "A1", "allowed_in": "Raman and infrared", "gruneisen_parameter": 0.2, "slope_cm-1_per_GPa": 0.3, "kinetic_energy_and_motion": "Ge 37%, S 35%, Mg 22%"}, {"frequency_cm-1": 158, "symmetry": "A1", "allowed_in": "Raman and infrared", "gruneisen_parameter": 1.8, "slope_cm-1_per_GPa": 4.9, "kinetic_energy_and_motion": "S 39%, Ag 30%, Ge 18%"}, {"frequency_cm-1": 163, "symmetry": "B2", "allowed_in": "Raman and infrared", "gruneisen_parameter": 0.5, "slope_cm-1_per_GPa": 1.3, "kinetic_energy_and_motion": "S 36%, Ge 29%, Mg 26%"}, {"frequency_cm-1": 170, "symmetry": "B1", "allowed_in": "Raman and infrared", "gruneisen_parameter": 1.08, "slope_cm-1_per_GPa": 3.2, "kinetic_energy_and_motion": "S 71%"}, {"frequency_cm-1": 172, "symmetry": "A2", "allowed_in": "Raman", "gruneisen_parameter": 1.33, "slope_cm-1_per_GPa": 3.9, "kinetic_energy_and_motion": "S 75%"}, {"frequency_cm-1": 178, "symmetry": "A2", "allowed_in": "Raman", "gruneisen_parameter": 1.18, "slope_cm-1_per_GPa": 3.6, "kinetic_energy_and_motion": "S 70%"}, {"frequency_cm-1": 188, "symmetry": "A1", "allowed_in": "Raman and infrared", "gruneisen_parameter": 0.64, "slope_cm-1_per_GPa": 2.1, "kinetic_energy_and_motion": "S 40%, Mg 33%, Ge 21%"}, {"frequency_cm-1": 194, "symmetry": "B2", "allowed_in": "Raman and infrared", "gruneisen_parameter": 1.1, "slope_cm-1_per_GPa": 3.7, "kinetic_energy_and_motion": "S 43%, Mg 27%, Ge 18%"}, {"frequency_cm-1": 209, "symmetry": "B1", "allowed_in": "Raman and infrared", "gruneisen_parameter": 0.61, "slope_cm-1_per_GPa": 2.2, "kinetic_energy_and_motion": "S 61%, Ge 24%"}, {"frequency_cm-1": 224, "symmetry": "B1", "allowed_in": "Raman and infrared", "gruneisen_parameter": 1.74, "slope_cm-1_per_GPa": 6.7, "kinetic_energy_and_motion": "S 100%"}, {"frequency_cm-1": 229, "symmetry": "A1", "allowed_in": "Raman and infrared", "gruneisen_parameter": 1.41, "slope_cm-1_per_GPa": 5.6, "kinetic_energy_and_motion": "S 86%"}, {"frequency_cm-1": 236, "symmetry": "A2", "allowed_in": "Raman", "gruneisen_parameter": 1.73, "slope_cm-1_per_GPa": 7.1, "kinetic_energy_and_motion": "S 91%"}, {"frequency_cm-1": 241, "symmetry": "B2", "allowed_in": "Raman and infrared", "gruneisen_parameter": 1.66, "slope_cm-1_per_GPa": 6.9, "kinetic_energy_and_motion": "S 89%"}, {"frequency_cm-1": 255, "symmetry": "A2", "allowed_in": "Raman", "gruneisen_parameter": 1.05, "slope_cm-1_per_GPa": 4.7, "kinetic_energy_and_motion": "S 84%"}, {"frequency_cm-1": 260, "symmetry": "B1", "allowed_in": "Raman and infrared", "gruneisen_parameter": 1.6, "slope_cm-1_per_GPa": 7.2, "kinetic_energy_and_motion": "S 89%"}, {"frequency_cm-1": 262, "symmetry": "B2", "allowed_in": "Raman and infrared", "gruneisen_parameter": 1.17, "slope_cm-1_per_GPa": 5.3, "kinetic_energy_and_motion": "S 92%"}, {"frequency_cm-1": 264, "symmetry": "A1", "allowed_in": "Raman and infrared", "gruneisen_parameter": 1.36, "slope_cm-1_per_GPa": 6.2, "kinetic_energy_and_motion": "S 92%"}, {"frequency_cm-1": 299, "symmetry": "B1", "allowed_in": "Raman and infrared", "gruneisen_parameter": 2.21, "slope_cm-1_per_GPa": 11.4, "kinetic_energy_and_motion": "Mg 58%, S 41%"}, {"frequency_cm-1": 302, "symmetry": "A2", "allowed_in": "Raman", "gruneisen_parameter": 2.22, "slope_cm-1_per_GPa": 11.6, "kinetic_energy_and_motion": "Mg 56%, S 44%"}, {"frequency_cm-1": 314, "symmetry": "B2", "allowed_in": "Raman and infrared", "gruneisen_parameter": 1.5, "slope_cm-1_per_GPa": 8.2, "kinetic_energy_and_motion": "S 60%, Mg 38%"}, {"frequency_cm-1": 324, "symmetry": "A1", "allowed_in": "Raman and infrared", "gruneisen_parameter": 1.47, "slope_cm-1_per_GPa": 8.3, "kinetic_energy_and_motion": "S 52%, Mg 41%"}, {"frequency_cm-1": 339, "symmetry": "A1", "allowed_in": "Raman and infrared", "gruneisen_parameter": 1.51, "slope_cm-1_per_GPa": 8.8, "kinetic_energy_and_motion": "S 50%, Mg 45%"}, {"frequency_cm-1": 339, "symmetry": "B2", "allowed_in": "Raman and infrared", "gruneisen_parameter": 1.29, "slope_cm-1_per_GPa": 7.6, "kinetic_energy_and_motion": "S 58%, Mg 40%"}, {"frequency_cm-1": 360, "symmetry": "A1", "allowed_in": "Raman and infrared", "gruneisen_parameter": 1.01, "slope_cm-1_per_GPa": 6.3, "kinetic_energy_and_motion": "S 86%; stretches Ge–S"}, {"frequency_cm-1": 361, "symmetry": "B1", "allowed_in": "Raman and infrared", "gruneisen_parameter": 1.2, "slope_cm-1_per_GPa": 7.5, "kinetic_energy_and_motion": "S 70%, Ge 30%; stretches Ge–S"}, {"frequency_cm-1": 370, "symmetry": "A2", "allowed_in": "Raman", "gruneisen_parameter": 1.11, "slope_cm-1_per_GPa": 7.1, "kinetic_energy_and_motion": "S 68%, Ge 31%; stretches Ge–S"}, {"frequency_cm-1": 372, "symmetry": "B2", "allowed_in": "Raman and infrared", "gruneisen_parameter": 1.31, "slope_cm-1_per_GPa": 8.4, "kinetic_energy_and_motion": "S 75%, Mg 16%; stretches Ge–S"}, {"frequency_cm-1": 375, "symmetry": "A1", "allowed_in": "Raman and infrared", "gruneisen_parameter": 1.18, "slope_cm-1_per_GPa": 7.7, "kinetic_energy_and_motion": "S 73%, Ge 26%; stretches Ge–S"}, {"frequency_cm-1": 385, "symmetry": "B2", "allowed_in": "Raman and infrared", "gruneisen_parameter": 1.08, "slope_cm-1_per_GPa": 7.2, "kinetic_energy_and_motion": "S 69%, Ge 21%; stretches Ge–S"}, {"frequency_cm-1": 385, "symmetry": "A1", "allowed_in": "Raman and infrared", "gruneisen_parameter": 1.18, "slope_cm-1_per_GPa": 7.9, "kinetic_energy_and_motion": "S 72%, Ge 23%; stretches Ge–S"}, {"frequency_cm-1": 391, "symmetry": "B2", "allowed_in": "Raman and infrared", "gruneisen_parameter": 1.07, "slope_cm-1_per_GPa": 7.2, "kinetic_energy_and_motion": "S 69%, Ge 31%; stretches Ge–S"}], "bulk_modulus_GPa": 58, "percent_change_of_axes_for_1_percent_of_volume": {"a": 0.44, "b": 0.29, "c": 0.26}}, "structure": {"cell": {"a": 7.688, "b": 7.071, "c": 6.581}, "sites": [["Ag", "4b", 0.2413, 0.174, 0], ["Mg", "2a", 0, 0.3541, 0.4787], ["Ge", "2a", 0, 0.6713, 0.9849], ["S", "2a", 0, 0.3826, 0.8527], ["S", "2a", 0, 0.6659, 0.3224], ["S", "4b", 0.2366, 0.8291, 0.8824]], "relaxed_in": "r²SCAN", "starting_structure": "a calculated one from the Alexandria database"}, "ground_state": {"method": "r²SCAN", "program": "dft", "energy_above_hull_meV_per_atom": 8, "magnetic_order": "none"}, "notes_on_the_results": {"notes": ["A separate calculation of its harmonic spectrum, by frozen waves, found no imaginary mode at its own wavevectors."]}, "run_times": {"this_property": ["r²SCAN relaxation in a fixed cell, 6 runs (16 atoms, 120 k-points): from 20 s (2 steps) to 44 s (5 steps) on 16 vCPUs (AMD EPYC), summing to 3.1 min.", "r²SCAN DFPT Γ-point phonons with their ground state, 3 runs (16 atoms, 48 k-points): 38 s to 2.0 min each on 16 vCPUs, summing to 4.2 min.", "Together these used 2.0 vCPU-hours."]}}